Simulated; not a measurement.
{"formula": "C9H4BrNS3", "space_group": "C2/c", "property": "Bader charges", "method": {"name": "r²SCAN+rVV10, with Bader's analysis of the density", "program": "our DFT code", "known_error": "In our tests on over 100 crystals, our DFT code's and VASP's mean charges of an element differed by 0.01 e in the median, and by about 0.3 e at most, in perchlorates, where our DFT code's match a calculation with all the electrons."}, "notes": ["Sites are numbered by element in the order of the structure's list, and are given only where an element's atoms differ by 0.05 e or more.", "A Bader charge is not an oxidation state: in a salt it's usually smaller, and in an alloy it also counts how the atoms share the space.", "Our own script averages the atoms' charges, and gives any maximum of the density on a bond between two like atoms of a non-metal or metalloid to those atoms.", "The remaining notes are on the crystal's structure and ground state.", "In a crystal of molecules, the gap in r²SCAN+rVV10 was typically 35 to 45% narrower than by G₀W₀ in our tests."], "structure": {"cell": {"a": 18.533, "b": 4.653, "c": 25.222, "beta": 110.75}, "sites": [["C", "8f", 0.0291, 0.0497, 0.4425], ["C", "8f", 0.036, 0.1502, 0.9027], ["C", "8f", 0.0995, 0.1496, 0.4771], ["C", "8f", 0.1112, 0.1991, 0.9068], ["C", "8f", 0.1297, 0.2176, 0.1949], ["C", "8f", 0.1391, 0.3835, 0.8727], ["C", "8f", 0.15, 0.2585, 0.3031], ["C", "8f", 0.2144, 0.4322, 0.8761], ["C", "8f", 0.2206, 0.3632, 0.3371], ["H", "8f", 0.0129, 0.2595, 0.6276], ["H", "8f", 0.0247, 0.1166, 0.0538], ["H", "8f", 0.2256, 0.2105, 0.6659], ["H", "8f", 0.2366, 0.1752, 0.0933], ["N", "8f", 0.1285, 0.3619, 0.157], ["S", "8f", 0.0755, 0.4102, 0.3196], ["S", "8f", 0.1324, 0.0014, 0.2495], ["S", "8f", 0.1745, 0.0042, 0.4612], ["Br", "8f", 0.1177, 0.3888, 0.5399]], "relaxed_in": "r²SCAN+rVV10", "starting_structure": "a measured one from the Crystallography Open Database"}, "values": {"mean_charges_e": {"C": -0.03, "H": 0.1, "N": -1.26, "S": 0.38, "Br": 0.01}, "charges_of_unlike_sites_e": {"C1": 0.05, "C2": 0.01, "C3": -0.31, "C4": -0.19, "C5": 0.67, "C6": -0.2, "C7": -0.36, "C8": 0.01, "C9": 0.03, "S1": 0.29, "S2": 0.55, "S3": 0.31}, "mean_basin_volumes_Å3": {"C": 10.8, "H": 6.3, "N": 22.9, "S": 25.0, "Br": 33.3}}, "ground_state": {"method": "r²SCAN+rVV10", "program": "our DFT code", "energy_above_hull_meV_per_atom": 402, "magnetic_order": "none"}, "run_times": {"this_property": ["Our DFT code, r²SCAN+rVV10 single point with Bader charges (72 atoms, 45 k-points): 62 s on 16 vCPUs (Intel Xeon)."]}}